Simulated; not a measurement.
{"material": "amorphous SiO₂/largely crystalline HfO₂ with an oxide layer of 75% Ga and 25% Be", "family": "dipole layers between amorphous silica and largely crystalline hafnia", "design": {"dopant": "Be", "codopant": "Ga", "share": 75}, "added_cations_1e14_per_cm2": {"Be": 1.81, "Ga": 5.44}, "method": "Learned potentials made this structure. NEP89 quenched the two films, and PET-MAD relaxed them, and then, with every mass set to 25 u, melted the middle of the stack at 5000 K, held it at 3200 K for 4.5 ps, cooled it to 1400 K in 9 ps and then to 100 K, and relaxed it. r²SCAN at 500 eV (PAW, Γ point, dipole correction) then relaxed it for up to 12 steps, towards 0.12 eV/Å. Atoms tagged 0 stayed where the potentials put them, and those tagged 2 moved as one body. The undoped stacks' and crystalline oxides' values were calculated beforehand in the DFT code, with the same PAW files. A threshold shift is the vacuum step of a blank, which is the same stack with a layer of HfO₂, less this stack's.", "check_against_measurements": "This method missed its check: for six elements, differences between mean shifts were 0.32 V off, where 0.25 was allowed and predicting no change gives 0.44. That supports a large change's direction, and not its size. The other quantities are unchecked. No measured shift was compared for Be. No measured shift was compared for Ga.", "limits": "There is no silicon channel, gate metal or fixed charge, and the layer was put at the interface by hand. The potentials have no explicit long-range electrostatics. PET-MAD's energies favour large dipoles more than r²SCAN's do, so it probably exaggerates differences between layers. The slab's free faces can set its gap. The melt's height is fixed by an assumed volume for each oxide, which the added thickness mostly repeats.", "note": "This is one small glass. Its step scatters from glass to glass by 0.6 to 1.2 V, depending on the layer, so only the mean of many is a prediction. A state's shares are as the DFT code divides it among the atoms, and another division would give other shares.", "zero_of_the_shifts": "The blank only adds HfO₂ to HfO₂, which should shift nothing, yet its vacuum step lies 0.26 ± 0.05 V from that of the stack with no layer, for an unknown cause. So the zero of these shifts is unsure by about that much, and those from the blank were mostly more negative than the measured ones.", "threshold_shift_of_all_cells_V": {"mean": 0.163, "standard_error": 0.08, "cells": 128, "mean_from_the_stack_with_no_layer": 0.428}, "r2SCAN": {"vacuum_step_hafnia_less_silica_eV": -0.536, "slab_gap_eV": 3.275, "highest_filled_state_shares": {"Si": 0.0, "O": 0.94, "Hf": 0.01, "Ga": 0.05, "Be": 0.0}, "lowest_empty_state_shares": {"Si": 0.38, "O": 0.59, "Hf": 0.01, "Ga": 0.02, "Be": 0.0}, "threshold_shift_V": -0.315, "largest_force_left_eV_per_angstrom": 0.093, "dopants": {"Be": {"effective_coordination_number": 3.44, "oxygen_bond_angstrom": 1.61, "share_of_its_oxygens_on_Si": 0.14, "share_of_its_oxygens_on_Hf": 0.86}, "Ga": {"effective_coordination_number": 4.01, "oxygen_bond_angstrom": 1.862, "share_of_its_oxygens_on_Si": 0.11, "share_of_its_oxygens_on_Hf": 0.74}}, "Si_O_Si_bridges": 45, "oxygens_on_one_Si": 5, "O_O_bonds": 0}, "structure_from_the_learned_potentials": {"cell_angstrom": [10.5, 10.5, 28.0], "elements": "Si O Si O O O O O O Si O O O O Si Si O Si O Si O O O O Si O Si Si O O Si O O Si Si Si O O O Si O Si O O O Si Si Si Si O O O O O O O O O O O Si Si O O Si O O Si O O O O O O O Hf Hf O O Hf O O O Hf O O Hf O Hf O O Hf O Hf O O Hf Hf O O Hf O O Hf O O O O Hf Hf Hf O O O O O Hf O Hf O O O O O O O O Hf Hf O O O Hf Hf Hf O O O O O O Hf Hf O Ga Ga O O Be O Ga O O Ga Ga O O O O O Ga O Be", "tags": "0001010000110101000111100111100111110110010100100001100100011101111000111121211111212121212121111122121121212222111221222221121112212212122212221111111111111111111", "positions_angstrom": [[9.522, 5.212, 6.232], [1.116, 10.161, 7.442], [8.882, 2.516, 6.225], [2.673, 1.773, 12.164], [2.77, 6.05, 5.399], [9.82, 3.188, 13.925], [8.828, 3.955, 5.448], [6.67, 3.954, 8.798], [2.35, 8.626, 5.517], [1.227, 9.735, 5.852], [0.458, 7.541, 12.229], [9.554, 5.329, 12.306], [7.623, 1.512, 5.958], [4.659, 8.356, 9.788], [9.323, 7.994, 6.171], [3.226, 4.413, 8.991], [2.025, 3.406, 5.137], [4.542, 7.228, 8.682], [2.175, 1.933, 7.187], [2.731, 0.481, 11.271], [8.099, 3.196, 11.908], [0.177, 1.596, 9.107], [4.15, 10.237, 11.471], [5.944, 7.46, 7.864], [6.15, 8.318, 6.484], [3.348, 4.391, 13.329], [9.522, 6.865, 11.823], [10.234, 8.021, 9.249], [2.604, 0.749, 9.606], [8.635, 5.38, 7.599], [1.447, 2.0, 5.73], [8.343, 1.035, 10.496], [6.049, 2.124, 10.706], [6.823, 7.566, 13.1], [9.528, 3.725, 12.453], [0.308, 3.235, 9.951], [1.71, 0.561, 5.009], [4.202, 3.172, 9.294], [5.788, 8.368, 12.146], [3.375, 7.465, 5.967], [9.518, 6.581, 5.389], [7.352, 1.801, 11.618], [7.717, 8.217, 6.064], [4.052, 5.786, 9.366], [3.365, 7.484, 7.593], [2.111, 4.739, 6.113], [1.604, 8.275, 11.361], [8.258, 4.146, 8.574], [6.875, 0.624, 7.124], [3.033, 4.495, 7.408], [9.944, 7.774, 7.677], [6.976, 1.039, 12.97], [0.2, 3.006, 11.524], [5.924, 9.937, 6.576], [8.842, 2.826, 7.823], [9.847, 9.57, 9.599], [4.935, 7.755, 5.512], [0.576, 4.932, 6.611], [10.242, 9.147, 5.483], [1.277, 7.922, 9.77], [9.08, 0.403, 9.245], [5.719, 2.672, 9.242], [5.98, 1.523, 8.116], [9.39, 7.001, 10.178], [4.452, 8.654, 11.363], [9.463, 4.125, 9.681], [8.322, 7.714, 12.441], [1.67, 0.915, 8.34], [10.326, 1.927, 5.853], [8.086, 10.448, 7.969], [1.716, 3.949, 9.545], [3.103, 7.811, 11.752], [3.264, 0.922, 17.281], [8.534, 1.037, 15.691], [1.412, 4.696, 22.986], [10.409, 2.207, 15.492], [8.417, 6.141, 21.456], [10.429, 1.211, 17.348], [8.378, 6.364, 19.283], [9.967, 7.683, 18.902], [3.106, 7.495, 14.632], [1.516, 1.044, 19.294], [6.66, 2.305, 20.98], [10.183, 2.549, 18.845], [1.405, 2.252, 22.923], [1.25, 10.13, 15.61], [3.161, 3.548, 22.562], [1.36, 6.731, 19.303], [6.662, 3.555, 22.567], [1.414, 3.659, 18.87], [4.915, 9.947, 22.983], [3.171, 2.442, 18.846], [10.159, 7.548, 20.965], [3.255, 7.551, 18.851], [10.38, 9.317, 17.871], [2.489, 8.798, 17.478], [8.609, 10.317, 17.494], [6.596, 1.606, 14.877], [6.665, 10.275, 21.169], [8.418, 9.953, 22.98], [6.677, 2.468, 18.788], [3.165, 5.019, 21.171], [6.673, 3.726, 17.219], [6.737, 7.783, 18.824], [10.161, 10.274, 21.159], [3.424, 3.42, 17.077], [3.16, 2.298, 20.975], [1.545, 9.893, 11.571], [4.915, 0.89, 21.46], [10.165, 8.802, 22.549], [1.413, 0.886, 21.448], [10.154, 2.302, 20.969], [1.905, 2.268, 15.174], [1.634, 5.243, 15.503], [6.546, 6.219, 17.597], [8.413, 2.26, 22.932], [4.915, 6.138, 21.459], [7.934, 5.987, 15.582], [3.166, 8.8, 22.553], [6.675, 7.553, 20.974], [3.168, 7.546, 20.97], [3.167, 10.271, 21.162], [4.909, 4.699, 22.991], [8.469, 3.651, 18.984], [4.911, 6.429, 19.375], [1.414, 7.505, 22.918], [4.911, 1.121, 19.354], [1.283, 5.141, 17.337], [8.294, 5.139, 17.449], [8.424, 7.509, 22.931], [6.664, 5.026, 21.177], [4.998, 8.851, 18.436], [8.413, 0.894, 21.454], [1.414, 6.133, 21.452], [4.916, 4.959, 17.57], [4.908, 2.256, 22.936], [8.406, 1.134, 19.132], [4.92, 7.506, 22.929], [8.414, 4.703, 22.987], [10.164, 5.02, 21.166], [4.933, 3.6, 19.14], [6.67, 8.803, 22.559], [10.16, 3.549, 22.558], [1.416, 9.947, 22.973], [1.428, 10.432, 17.506], [3.129, 2.662, 13.691], [3.146, 6.047, 17.572], [6.853, 8.237, 14.552], [3.315, 2.115, 16.055], [10.095, 6.279, 17.419], [2.189, 8.636, 15.538], [8.308, 8.988, 19.282], [6.406, 0.864, 17.184], [3.218, 5.638, 14.628], [6.507, 5.14, 14.633], [4.886, 5.322, 15.551], [10.078, 3.693, 16.893], [7.737, 8.503, 16.974], [4.479, 1.854, 14.918], [6.954, 3.388, 14.546], [4.854, 0.052, 17.823], [6.398, 6.014, 13.071], [7.54, 7.572, 15.705]]}, "structure_after_r2SCAN": {"cell_angstrom": [10.5, 10.5, 28.0], "elements": "Si O Si O O O O O O Si O O O O Si Si O Si O Si O O O O Si O Si Si O O Si O O Si Si Si O O O Si O Si O O O Si Si Si Si O O O O O O O O O O O Si Si O O Si O O Si O O O O O O O Hf Hf O O Hf O O O Hf O O Hf O Hf O O Hf O Hf O O Hf Hf O O Hf O O Hf O O O O Hf Hf Hf O O O O O Hf O Hf O O O O O O O O Hf Hf O O O Hf Hf Hf O O O O O O Hf Hf O Ga Ga O O Be O Ga O O Ga Ga O O O O O Ga O Be", "tags": "0001010000110101000111100111100111110110010100100001100100011101111000111121211111212121212121111122121121212222111221222221121112212212122212221111111111111111111", "positions_angstrom": [[9.522, 5.212, 6.232], [1.116, 10.161, 7.442], [8.882, 2.516, 6.225], [2.704, 1.762, 12.101], [2.77, 6.05, 5.399], [9.865, 3.095, 13.899], [8.828, 3.955, 5.448], [6.67, 3.954, 8.798], [2.35, 8.626, 5.517], [1.227, 9.735, 5.852], [0.459, 7.527, 12.206], [9.634, 5.268, 12.289], [7.623, 1.512, 5.958], [4.634, 8.379, 9.759], [9.323, 7.994, 6.171], [3.234, 4.408, 8.99], [2.025, 3.406, 5.137], [4.542, 7.228, 8.682], [2.175, 1.933, 7.187], [2.754, 0.445, 11.252], [8.128, 3.164, 11.892], [0.189, 1.585, 9.088], [4.157, 10.184, 11.499], [5.944, 7.46, 7.864], [6.15, 8.318, 6.484], [3.409, 4.328, 13.236], [9.547, 6.802, 11.812], [10.23, 8.003, 9.251], [2.622, 0.705, 9.585], [8.635, 5.38, 7.599], [1.447, 2.0, 5.73], [8.35, 1.036, 10.472], [6.057, 2.125, 10.706], [6.812, 7.423, 13.039], [9.565, 3.663, 12.446], [0.318, 3.227, 9.934], [1.71, 0.561, 5.009], [4.203, 3.16, 9.274], [5.794, 8.252, 12.084], [3.375, 7.465, 5.967], [9.518, 6.581, 5.389], [7.363, 1.779, 11.606], [7.717, 8.217, 6.064], [4.064, 5.784, 9.36], [3.365, 7.484, 7.593], [2.111, 4.739, 6.113], [1.607, 8.254, 11.34], [8.258, 4.146, 8.574], [6.875, 0.624, 7.124], [3.033, 4.495, 7.408], [9.944, 7.774, 7.677], [7.01, 0.951, 12.921], [0.218, 2.947, 11.493], [5.924, 9.937, 6.576], [8.842, 2.826, 7.823], [9.828, 9.546, 9.609], [4.935, 7.755, 5.512], [0.576, 4.932, 6.611], [10.242, 9.147, 5.483], [1.278, 7.917, 9.748], [9.078, 0.382, 9.241], [5.724, 2.672, 9.245], [5.98, 1.523, 8.116], [9.408, 6.956, 10.166], [4.45, 8.605, 11.35], [9.476, 4.116, 9.669], [8.324, 7.613, 12.423], [1.67, 0.915, 8.34], [10.326, 1.927, 5.853], [8.086, 10.448, 7.969], [1.72, 3.952, 9.536], [3.099, 7.759, 11.708], [3.301, 0.792, 17.18], [8.576, 0.888, 15.602], [1.447, 4.569, 22.887], [10.457, 2.022, 15.409], [8.452, 6.014, 21.356], [10.46, 1.061, 17.269], [8.412, 6.23, 19.184], [10.003, 7.531, 18.799], [3.192, 7.429, 14.522], [1.562, 0.887, 19.188], [6.695, 2.179, 20.881], [10.22, 2.417, 18.748], [1.44, 2.126, 22.824], [1.277, 10.01, 15.516], [3.196, 3.422, 22.463], [1.394, 6.602, 19.192], [6.697, 3.429, 22.467], [1.458, 3.516, 18.783], [4.95, 9.82, 22.883], [3.204, 2.309, 18.753], [10.194, 7.421, 20.866], [3.298, 7.411, 18.756], [10.426, 9.161, 17.768], [2.547, 8.672, 17.371], [8.653, 10.162, 17.414], [6.643, 1.504, 14.838], [6.7, 10.148, 21.07], [8.453, 9.826, 22.881], [6.714, 2.324, 18.695], [3.2, 4.893, 21.071], [6.706, 3.565, 17.117], [6.768, 7.642, 18.731], [10.196, 10.148, 21.06], [3.454, 3.292, 16.983], [3.195, 2.172, 20.875], [1.558, 9.868, 11.556], [4.95, 0.763, 21.361], [10.2, 8.675, 22.449], [1.448, 0.76, 21.348], [10.189, 2.175, 20.869], [1.958, 2.158, 15.092], [1.685, 5.2, 15.399], [6.59, 6.072, 17.502], [8.448, 2.133, 22.833], [4.95, 6.011, 21.36], [7.966, 5.838, 15.481], [3.201, 8.674, 22.453], [6.71, 7.427, 20.874], [3.203, 7.42, 20.871], [3.202, 10.144, 21.063], [4.944, 4.572, 22.891], [8.509, 3.516, 18.875], [4.954, 6.302, 19.276], [1.449, 7.378, 22.819], [4.947, 0.975, 19.255], [1.325, 5.001, 17.225], [8.334, 4.998, 17.349], [8.46, 7.383, 22.832], [6.699, 4.899, 21.078], [5.033, 8.719, 18.347], [8.448, 0.767, 21.355], [1.449, 6.006, 21.352], [4.956, 4.819, 17.479], [4.943, 2.129, 22.837], [8.444, 0.999, 19.034], [4.955, 7.379, 22.83], [8.449, 4.577, 22.888], [10.199, 4.893, 21.067], [4.969, 3.461, 19.046], [6.705, 8.676, 22.459], [10.195, 3.423, 22.459], [1.451, 9.82, 22.874], [1.466, 10.293, 17.421], [3.187, 2.611, 13.645], [3.191, 5.905, 17.495], [6.795, 8.046, 14.507], [3.356, 1.983, 15.978], [10.128, 6.123, 17.32], [2.253, 8.536, 15.454], [8.336, 8.857, 19.179], [6.442, 0.722, 17.092], [3.279, 5.574, 14.54], [6.534, 5.008, 14.536], [4.931, 5.208, 15.465], [10.158, 3.533, 16.801], [7.788, 8.341, 16.88], [4.528, 1.766, 14.849], [7.017, 3.27, 14.467], [4.882, -0.086, 17.725], [6.418, 5.868, 12.958], [7.534, 7.397, 15.645]]}, "run_times": ["melt and quench of 2 cells with the learned potential PET-MAD, 64 runs (163 atoms): 2,956 to 6,486 s each on 4 vCPUs (AMD EPYC).", "r²SCAN relaxation, 128 runs (163 atoms): 114 to 1,093 s each on 16 vCPUs (AMD EPYC, Intel Xeon).", "HSE06 single point, 4 runs (163 atoms): 380 to 1,127 s each on 16 vCPUs (AMD EPYC, Intel Xeon)."]}